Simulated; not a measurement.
{"formula": "CaMgRh2Ge2", "space_group": "P4mm", "property": "plasma frequency and Fermi velocity", "method": {"name": "r²SCAN", "program": "The DFT code and BoltzTraP2 26.3.1", "known_error": "In our tests on 28 metals, its plasma frequencies missed the measured ones by 13% in the median and were mostly too high, most of all in the magnets Fe and FeSn, at 1.7 and 2.6 times the measured."}, "notes": ["BoltzTraP2 interpolated the bands from 180 irreducible k-points. The sums over the Fermi surface are at 300 K, without spin–orbit coupling. The plasma frequency is Drude's, unscreened. All electrons are taken to have one mean free path λ, which isn't calculated. Correlations that make electrons heavier are left out."], "structure": {"cell": {"a": 4.096, "c": 6.724}, "sites": [["Ca", "1a", 0, 0, 0], ["Mg", "1b", 0.5, 0.5, 0.3557], ["Rh", "2c", 0.5, 0, 0.6535], ["Ge", "1a", 0, 0, 0.4419], ["Ge", "1b", 0.5, 0.5, 0.8627]], "relaxed_in": "r²SCAN", "starting_structure": "a calculated one from the Open Quantum Materials Database"}, "values": {"plasma_frequency_eV": 3.76, "rms_fermi_velocity_1e5_m_per_s": 5.0, "resistivity_times_mean_free_path_1e-16_ohm_m2": 18.4, "lowest_plasma_frequency_eV": 3.7, "highest_plasma_frequency_eV": 3.79, "resistivity_times_mean_free_path_along_best_axis_1e-16_ohm_m2": 17.5, "resistivity_times_mean_free_path_along_worst_axis_1e-16_ohm_m2": 20.5}, "ground_state": {"method": "r²SCAN", "program": "dft", "energy_above_hull_meV_per_atom": 71, "magnetic_order": "none"}, "notes_on_the_results": {"notes": ["The plasma frequency is 3.79 eV in the ab plane and 3.70 along c, with a root mean square of 3.76. On their own k-mesh, these sums have 0.41 states per eV and atom at the Fermi level.", "The resistivity times λ is 17.5 × 10⁻¹⁶ Ω m² in the ab plane and 20.5 along c, with a harmonic mean of 18.4."]}, "run_times": {"this_property": ["r²SCAN single point with band energies, 2 runs (6 atoms, 384 k-points): 21 s (bands at 75 k-points) and 24 s (bands at 180 k-points) on 4 vCPUs (Intel Xeon).", "r²SCAN single point with band energies (6 atoms, 384 k-points, bands at 320 k-points): 10 s on 16 vCPUs (Intel Xeon).", "BoltzTraP2, band interpolation and Boltzmann transport, 2 runs (6 atoms, 4 bands): 4 s (180 irreducible k-points) and 5 s (75 irreducible k-points) on 4 vCPUs (AMD EPYC).", "Together these used 6.3 vCPU-minutes."]}}